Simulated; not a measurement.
{"formula": "Au2ZnGa2", "space_group": "P-3m1", "property": "Bader charges", "method": {"name": "r²SCAN, with Bader's analysis of the density", "program": "our DFT code", "known_error": "In our tests on over 100 crystals, our DFT code's and VASP's mean charges of an element differed by 0.01 e in the median, and by about 0.3 e at most, in perchlorates, where our DFT code's match a calculation with all the electrons."}, "notes": ["A Bader charge is not an oxidation state: in a salt it's usually smaller, and in an alloy it also counts how the atoms share the space.", "Our own script averages the atoms' charges, and gives any maximum of the density on a bond between two like atoms of a non-metal or metalloid to those atoms.", "Electrons between the atoms, as in an electride, count as an atom's unless the density has a maximum there.", "The values leave out spin–orbit coupling."], "structure": {"cell": {"a": 4.413, "c": 5.285}, "sites": [["Au", "2d", "1/3", "2/3", 0.1805], ["Zn", "1a", 0, 0, 0], ["Ga", "2d", "1/3", "2/3", 0.6621]], "relaxed_in": "r²SCAN", "starting_structure": "a calculated one from the Alexandria database"}, "values": {"mean_charges_e": {"Au": -0.89, "Zn": 0.55, "Ga": 0.62}, "mean_basin_volumes_Å3": {"Au": 22.7, "Zn": 13.4, "Ga": 15.1}}, "ground_state": {"method": "r²SCAN", "program": "our DFT code", "energy_above_hull_meV_per_atom": 61, "magnetic_order": "none"}, "run_times": {"this_property": ["Our DFT code, r²SCAN single point with Bader charges (5 atoms, 1,152 k-points): 15 s on 4 vCPUs (AMD EPYC)."]}}